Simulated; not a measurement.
{"formula": "Na2MnP2O7", "space_group": "P-1", "property": "magnetic ordering temperature, exchange couplings and magnons", "method": {"name": "r²SCAN+U (U = 1.7 eV on Mn) fit to collinear orders' energies, with a classical Monte Carlo", "program": "The DFT code and UppASD 6.0.2", "known_error": "On oxides and fluorides with a U it was mostly too low, and came within a quarter of the measured ordering temperature for 7 of 9 in our first test but only 1 of 11 in a second, where it gave 0.1 to 2 times the measured one, and it was far too high for a ferromagnetic iodide."}, "notes": ["The couplings are from the energies of collinear orders, with the relaxed crystal held. 18 runs were made, in cells of up to 48 atoms. The k-meshes have 18 to 40 points.", "The magnons are from linear spin-wave theory without anisotropy.", "The Curie–Weiss temperature is much rougher than an ordering temperature, and can have the wrong sign where couplings compete.", "A coupling's neighbours are the number of such pairs that an atom of its first site has, on average.", "With the same couplings, quantum spins S would have mean-field and Curie–Weiss temperatures (S + 1)/S times as large as these classical ones.", "With a U the couplings and magnons may still be too strong. Classical spins order too low, which can hide that in the temperature.", "The remaining notes are on the crystal's structure and ground state.", "In our tests on oxides of divalent Mn or Ni, the gap in r²SCAN with a U was mostly too narrow, by up to 1.8 eV.", "r²SCAN+U can choose the wrong magnetic order, or give one to a crystal that really has none."], "caution": "Some of these results are doubtful; see the notes after them.", "values": {"neel_temperature_K": 5.4, "mean_field_temperature_K": 11, "curie_weiss_temperature_K": -4.5, "model_keeps_the_order": true, "magnon_bandwidth_meV": 1.6, "fastest_magnon_speed_km_per_s": 0.59, "slowest_magnon_speed_km_per_s": 0.11, "mean_spins_with_what_they_induce_μB": {"Mn": 5.0}, "chief_couplings": [{"pair": "Mn–Mn", "distance_Å": 3.37, "neighbours": 1, "spins": "parallel", "J_meV": 1.01}, {"pair": "Mn–Mn", "distance_Å": 5.32, "neighbours": 2, "spins": "opposed", "J_meV": -0.1}, {"pair": "Mn–Mn", "distance_Å": 5.42, "neighbours": 1, "spins": "opposed", "J_meV": -0.44}, {"pair": "Mn–Mn", "distance_Å": 5.42, "neighbours": 1, "spins": "parallel", "J_meV": -0.17}, {"pair": "Mn–Mn", "distance_Å": 5.58, "neighbours": 1, "spins": "opposed", "J_meV": -0.74}, {"pair": "Mn–Mn", "distance_Å": 6.4, "neighbours": 1, "spins": "opposed", "J_meV": -0.02}, {"pair": "Mn–Mn", "distance_Å": 6.57, "neighbours": 2, "spins": "opposed", "J_meV": -0.3}]}, "structure": {"cell": {"a": 5.319, "b": 6.569, "c": 9.407, "alpha": 109.88, "beta": 95.32, "gamma": 106.5}, "sites": [["Na", "2i", 0.1275, 0.2827, 0.0367], ["Na", "2i", 0.349, 0.645, 0.7316], ["Mn", "2i", 0.0865, 0.0975, 0.3611], ["P", "2i", 0.2552, 0.6627, 0.3899], ["P", "2i", 0.4288, 0.8267, 0.1318], ["O", "2i", 0.0616, 0.7998, 0.4187], ["O", "2i", 0.1005, 0.406, 0.3303], ["O", "2i", 0.2644, 0.9878, 0.164], ["O", "2i", 0.2718, 0.0458, 0.8261], ["O", "2i", 0.3254, 0.6412, 0.9713], ["O", "2i", 0.3773, 0.6822, 0.2434], ["O", "2i", 0.4852, 0.744, 0.524]], "relaxed_in": "r²SCAN+U (U = 1.7 eV on Mn)", "starting_structure": "a calculated one from the Materials Project"}, "ground_state": {"method": "r²SCAN+U", "program": "dft", "energy_above_hull_meV_per_atom": 3, "magnetic_order": "antiferromagnetic"}, "notes_on_the_results": {"notes": ["They are fitted to E = −Σ J e·e over pairs of unit vectors, so a positive J favours parallel spins. There are 7 couplings, out to 6.6 Å, which take in those of longer bonds. The fit misses the energies by 0.00 meV per spin, where those energies span 2.3 meV per spin.", "All of one atom's couplings add up to: Mn +2.83 meV. In such a sum each counts as positive where it favours this order. In the model, parallel spins lie 2.0 meV per spin above this order, with the structure held.", "In the model this order is stable against every small turn, so no spiral, canting or other order lies lower.", "In one direction its order has next to no stiffness, since its layers or chains are hardly coupled or since couplings cancel, and a lone layer or chain of such spins never quite orders. So the Monte Carlo's figure is only an estimate: the temperature at which the order spreads across the finite sample that was simulated, or across one of its layers. Whether and where the real crystal orders would depend on its anisotropy and on quantum fluctuations, which are left out."]}, "run_times": {"this_property": ["r²SCAN+U single point, 18 runs (spin-polarised): from 9 s (48 atoms, 18 k-points) to 25 s (48 atoms, 24 k-points) on 16 vCPUs (AMD EPYC), summing to 5.2 min.", "UppASD, classical Heisenberg Monte Carlo temperature scan with the model's ground state and spin waves (4 spins and 18 couplings per cell, supercells of some thousands of spins): 21 s on 16 vCPUs (AMD EPYC).", "Together these used 88 vCPU-minutes."]}}